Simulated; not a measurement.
{"formula": "Ba6O3NF2", "space_group": "C2/m", "property": "Bader charges", "method": {"name": "r²SCAN, with Bader's analysis of the density", "program": "our DFT code", "known_error": "In our tests on over 100 crystals, our DFT code's and VASP's mean charges of an element differed by 0.01 e in the median, and by about 0.3 e at most, in perchlorates, where our DFT code's match a calculation with all the electrons."}, "notes": ["A Bader charge is not an oxidation state: in a salt it's usually smaller, and in an alloy it also counts how the atoms share the space.", "Our own script averages the atoms' charges, and gives any maximum of the density on a bond between two like atoms of a non-metal or metalloid to those atoms.", "Electrons between the atoms, as in an electride, count as an atom's unless the density has a maximum there."], "structure": {"cell": {"a": 6.829, "b": 11.854, "c": 6.844, "beta": 109.73}, "sites": [["Ba", "4i", 0.2621, 0, 0.7533], ["Ba", "8j", 0.2461, 0.3401, 0.7629], ["O", "2a", 0, 0, 0], ["O", "4g", 0, 0.3408, 0], ["N", "2d", 0, 0.5, 0.5], ["F", "4h", 0, 0.1692, 0.5]], "relaxed_in": "r²SCAN", "starting_structure": "a calculated one from the Alexandria database"}, "values": {"mean_charges_e": {"Ba": 1.36, "O": -1.49, "N": -1.89, "F": -0.89}, "mean_basin_volumes_Å3": {"Ba": 26.3, "O": 17.1, "N": 20.7, "F": 15.5}}, "ground_state": {"method": "r²SCAN", "program": "our DFT code", "energy_above_hull_meV_per_atom": 51, "magnetic_order": "none"}, "notes_on_the_results": {"notes": ["The remaining notes are on the crystal's structure and ground state.", "The ground state's Fermi level lies about 0.7 eV above a gap of about 1.1 eV, with 1 electron between them for every 12 atoms."]}, "run_times": {"this_property": ["Our DFT code, r²SCAN single point with Bader charges (12 atoms, 360 k-points): 18 s on 16 vCPUs (AMD EPYC)."]}}